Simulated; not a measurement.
{"material": "amorphous Hf₈₀Al₁₅Zr₅ oxynitride with 27% N", "family": "amorphous high-κ oxides", "design": {"base": "Hf", "second": "Zr", "second_percent": 5, "third": "Al", "third_percent": 15, "fourth": null, "fourth_percent": 0, "nitrogen": 27}, "nominal_atomic_percent": {"Al": 5.56, "Hf": 29.67, "N": 16.99, "O": 45.92, "Zr": 1.85}, "method": "The learned potential PET-MAD-S 1.6 cooled 6 melts of about 102 atoms (starting temperature 4400 to 4500 K) at 96 to 99 K/ps, with its pressure corrected to DFT's, to 45% of their starting temperature, and then to 300 K in a few ps. r²SCAN+rVV10 then relaxed each glass's atoms and volume at 0 K. Springs kept the hot anions from pairing. So fast a quench leaves more disorder than a real glass has, and the composition may really crystallise or unmix. VASP then calculated the cells in r²SCAN+rVV10 at one k-point, without spin. A cell counts as relaxed if no force is over 0.15 eV/Å. A learned potential proposes how the ions follow a strain or a field, and directions in which it slides are pinned. That can leave one cell's modulus a fifth too high. The moduli are Voigt's averages, an upper bound. Neighbours are counted within 1.32 times the cation's usual distance to its three nearest anions, and their means are over the cations. The mean bond length averages each kind of bond's median. The formation energy is from the elements' crystals and molecules, whose runs had their own cutoff and k-meshes, with no correction. The electrons' responses are plain r²SCAN's. The spectrum is of independent electrons on a finer mesh, with the empty bands raised by HSE06's shift. Tauc's line is fitted where α is 30,000 to 200,000 per cm, and no gap is given where it ends well below the cells' lowest transitions. The index is at 633 nm, from ε∞ in a finite field, with that spectrum's dispersion.", "check_against_measurements": {"summary": "Against measurements on dense films and bulk glasses of oxides and oxynitrides, this method's mean error, and its root-mean-square error in a change, were: density 1% low and 5% (45 cases); Young's modulus 18% low and 21% (29 cases); index 1% high and 3% (34 cases); dielectric constant κ 3% low and 37% (76 cases); Tauc gap 13% low and 23% (31 cases, and 1 with no value). Over amorphous materials of all sorts, they were 1% high and 2% for 50 bond lengths, and 1% high and 13% for 53 coordination numbers. No formation energy or thermal conductivity was compared.", "properties": {"density": {"bar": "met", "least_change_taken_as_resolved": "12%"}, "Young's modulus": {"bar": "missed, with an error in a change of 21% (23% among films), against a bar of 11% and 64% for predicting no change", "least_change_taken_as_resolved": "26%"}, "refractive index": {"bar": "missed, with an error in a change of 4.1% among films, against a bar of 3.5% and 19% for predicting no change", "least_change_taken_as_resolved": "7%"}, "dielectric constant κ": {"bar": "missed, with an error in a change of 37% (45% among films), against a bar of 15% and 90% for predicting no change", "least_change_taken_as_resolved": "57%"}, "Tauc gap": {"bar": "missed, with an error in a change of 23%, against a bar of 9% and 39% for predicting no change", "least_change_taken_as_resolved": "26%"}, "mean bond length": {"bar": "missed, with an error in a change of 2.7% among films, against a bar of 2% and 22% for predicting no change", "least_change_taken_as_resolved": "4%"}, "mean coordination number": {"bar": "missed, with an error in a change of 13% (15% among films), against a bar of 10% and 69% for predicting no change", "least_change_taken_as_resolved": "17%"}}}, "density_g_per_cm3": {"mean": 8.924, "standard_error": 0.085, "cells": 6}, "youngs_modulus_gpa": {"mean": 159.192, "standard_error": 5.972, "cells": 6}, "refractive_index": {"mean": 2.276, "standard_error": 0.011, "cells": 4}, "static_dielectric_constant": {"mean": 21.773, "standard_error": 1.048, "cells": 4}, "tauc_gap_ev": {"mean": 3.587, "standard_error": 0.159, "cells": 4}, "mean_coordination": {"mean": 5.907, "standard_error": 0.061, "cells": 6}, "mean_bond_length_angstrom": {"mean": 2.094, "standard_error": 0.005, "cells": 6}, "formation_energy_ev_per_atom": {"mean": -3.07, "standard_error": 0.007, "cells": 6}, "reuss_lower_bound_on_youngs_modulus_gpa": 135.311, "neighbours": {"Al": {"N": {"number": 1.118, "median_distance_angstrom": 1.87}, "O": {"number": 3.265, "median_distance_angstrom": 1.812}}, "Hf": {"N": {"number": 1.901, "median_distance_angstrom": 2.135}, "O": {"number": 4.269, "median_distance_angstrom": 2.121}}, "N": {"Al": {"number": 0.365, "median_distance_angstrom": 1.87}, "Hf": {"number": 3.327, "median_distance_angstrom": 2.135}, "Zr": {"number": 0.192, "median_distance_angstrom": 2.203}}, "O": {"Al": {"number": 0.395, "median_distance_angstrom": 1.812}, "Hf": {"number": 2.765, "median_distance_angstrom": 2.121}, "Zr": {"number": 0.174, "median_distance_angstrom": 2.138}}, "Zr": {"N": {"number": 1.818, "median_distance_angstrom": 2.203}, "O": {"number": 4.455, "median_distance_angstrom": 2.138}}}, "spectrum": {"note": "Near and below the gap it includes the defect states that so fast a quench leaves.", "photon_energy_ev": [2.6, 3.1, 3.6, 4.1, 4.6, 5.1, 5.6, 6.1, 6.6], "epsilon_2": [0.0, 0.0, 0.018, 0.322, 1.041, 1.929, 3.195, 3.962, 4.59]}, "notes_on_the_results": {"remarks": ["HSE06's highest filled and lowest empty levels at Γ, which may be a defect's, lie 3.75, 3.49, 3.75, 3.61 eV apart in the cells. It puts the six levels on each side of the gap 0.86 eV further apart, on average, than r²SCAN does.", "Tauc's line is fitted to the cells' mean r²SCAN spectrum of independent electrons, raised by that much, where α is 30,000 to 200,000 cm⁻¹. α first reaches 10,000 cm⁻¹ at 3.95 eV and 100,000 cm⁻¹ at 4.70 eV.", "The cells' own indices are 2.260, 2.282, 2.256, 2.306, and those cells' mean density is 9.003 g/cm³."]}, "run_times": ["melt and quench on the learned potential PET-MAD-S 1.6 (with VASP's single points, to correct its pressure), 6 runs (97 to 105 atoms): 4,575 to 6,241 s each on 4 vCPUs (AMD EPYC, Intel Xeon).", "r²SCAN+rVV10 relaxation in VASP, 6 runs (97 to 105 atoms): 394 to 1,379 s each on 16 vCPUs (AMD EPYC).", "r²SCAN response to a field in VASP, 4 runs (100 to 105 atoms): 947 to 1,639 s each on 16 vCPUs (AMD EPYC, Intel Xeon).", "r²SCAN+rVV10 force constants in VASP, 4 runs (100 to 105 atoms): 571 to 1,027 s each on 16 vCPUs (AMD EPYC, Intel Xeon).", "r²SCAN+rVV10 elastic constants in VASP, 6 runs (97 to 105 atoms): 842 to 1,601 s each on 16 vCPUs (AMD EPYC, Intel Xeon).", "HSE06 levels in VASP, 4 runs (100 to 105 atoms): 171 to 291 s each on 16 vCPUs (AMD EPYC, Intel Xeon).", "r²SCAN optical spectrum in VASP, 4 runs (100 to 105 atoms): 540 to 901 s each on 16 vCPUs (AMD EPYC)."]}